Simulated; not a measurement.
{"formula": "K5AgO2Te", "space_group": "P4/mmm", "property": "effective masses", "method": {"name": "r²SCAN+rVV10 without spin–orbit coupling or phonons, as the bare bands' conductivity masses, averaged over each edge's carriers at 300 K", "program": "The DFT code and BoltzTraP2 26.3.1", "known_error": "We have no test on bands as narrow as its holes', whose masses depend strongly on the functional, and whose real carriers often hop as small polarons, while in our tests the electrons' masses of 12 semiconductors were 8% off HSE06's."}, "notes": ["A carrier's mass is the harmonic mean over directions.", "The distance to the next band is the least at one k-point, among the states within 0.1 eV of the edge.", "Spin–orbit coupling on its heavy atoms can change the masses markedly.", "The remaining notes are on the crystal's structure and ground state.", "r²SCAN+rVV10 puts Cu's and Ag's filled d levels too high, so such a compound's gap is typically 0.6 to 1.1 eV too narrow, and can close."], "values": {"electron_mass_mₑ": 1.2, "electron_masses_by_direction_mₑ": {"in the ab plane": 1.1, "along c": 1.6}, "electron_density_of_states_mass_mₑ": 1.8, "effective_density_of_conduction_states_at_300_K_per_cm3": 6.3e+19, "conduction_bottom_at": "X", "distance_to_the_next_conduction_band_eV": 1.75, "hole_mass_mₑ": 3.2, "hole_masses_by_direction_mₑ": {"in the ab plane": 2.6, "along c": 6.6}, "hole_density_of_states_mass_mₑ": 5.4, "effective_density_of_valence_states_at_300_K_per_cm3": 3.2e+20, "valence_top_at": "Z", "distance_to_the_next_valence_band_eV": 0.0}, "structure": {"cell": {"a": 5.326, "c": 9.283}, "sites": [["K", "1a", 0, 0, 0], ["K", "4i", 0, 0.5, 0.257], ["Ag", "1b", 0, 0, 0.5], ["O", "2g", 0, 0, 0.2841], ["Te", "1c", 0.5, 0.5, 0]], "relaxed_in": "r²SCAN+rVV10", "starting_structure": "a calculated one from the Alexandria database"}, "ground_state": {"method": "r²SCAN+rVV10", "program": "dft", "energy_above_hull_meV_per_atom": 3, "magnetic_order": "none"}, "notes_on_the_results": {"notes": ["Two bands meet at the valence top, to within 5 meV."]}, "run_times": {"this_property": ["r²SCAN+rVV10 single point with band energies (9 atoms, 36 k-points, bands at 30 k-points): 12 s on 4 vCPUs (Intel Xeon).", "r²SCAN+rVV10 single point with band energies, 4 runs (9 atoms, 36 k-points): from 4 s (bands at 153 k-points) to 20 s (bands at 320 k-points) on 16 vCPUs, summing to 54 s.", "BoltzTraP2, band interpolation and Boltzmann transport (9 atoms, 3 bands, 395 irreducible k-points): 4 s on 4 vCPUs (AMD EPYC).", "Together these used 15 vCPU-minutes."]}}